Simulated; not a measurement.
{"formula": "Sc5Al2Bi2", "space_group": "Cmce", "property": "relaxed structure and formation energy", "method": {"name": "r²SCAN", "program": "our DFT code", "known_error": "On compounds other than oxides and halides in our tests, it missed measured formation enthalpies by 0.06 eV per atom and volumes by 1.6% on average. Its competing phases and elements may have used any of our builds. Put on one zero, their energies agreed within 0.13 meV per atom in nine of ten, but about one magnetic run in fifty ended in another state."}, "notes": ["A learned potential took the relaxation's first steps, and DFT finished it. No distortion of lower symmetry was looked for, except any that an order of spins or orbitals brings, so the crystal may be unstable against one.", "The values with spin–orbit coupling rest on a further run, with no atom moved. All the others leave it out. In our tests on six compounds, our DFT code and VASP differed by 0.01 eV per atom on average in the coupling's effect on the formation energy.", "The hull is built from a list of measured and predicted phases of these elements, in the same method. Most of those were relaxed by a learned potential and then loosely by DFT, which in a few left the potential's cell as it was.", "In our tests the cohesive energies of 22 transition metals missed by 0.4 eV per atom on average, and a compound carries its elements' errors in proportion.", "Without spin–orbit coupling, which lowers free atoms of Tl, Pb, Bi and Po, the cohesive energy is too high.", "The states at the Fermi level are averaged over about 0.1 eV.", "A label such as Sc1 counts that element's sites, in the structure's order.", "The formation energy is relative to hcp Sc (ferromagnetic in r²SCAN, unlike the real metal; the moments lower that metal by about 40 meV per Sc atom), fcc Al and rhombohedral Bi.", "Our list of phases has no other structure of this formula, so none was compared."], "values": {"formation_energy_eV_per_atom": -0.625, "energy_above_hull_meV_per_atom": 0, "cohesive_energy_eV_per_atom": 4.17, "band_gap_eV": 0.0, "states_at_fermi_level_per_eV_per_atom": 0.57, "unenhanced_sommerfeld_coefficient_mJ_per_K2_per_mol_of_atoms": 1.34, "density_g_per_cm3": 5.44, "volume_Å3_per_atom": 23.65, "magnetic_order": "none", "formation_energy_with_spin_orbit_eV_per_atom": -0.611, "band_gap_with_spin_orbit_eV": 0.0, "states_at_fermi_level_with_spin_orbit_per_eV_per_atom": 0.57, "dimensions_of_bonding": 3, "is_polar": false, "nearest_neighbours_Å": {"Al–Al": 2.71, "Sc–Al": 2.9, "Sc–Bi": 3.05}, "neighbours": {"Sc1": "4 Al (2 at 2.99 and 2 at 3.00 Å), 2 Bi at 3.05 Å and 8 Sc at 3.39 Å", "Sc2": "3 Al (1 at 2.90, 1 at 2.93 and 1 at 2.94 Å), 3 Bi (1 at 3.05 and 2 at 3.06 Å) and 3 Sc (2 at 3.39 and 1 at 3.61 Å)", "Al": "1 Al at 2.71 Å and 8 Sc at 2.90 to 3.00 Å", "Bi": "7 Sc (3 at 3.05 and 4 at 3.06 Å)"}, "lowest_mixture_of_other_formulas": [{"formula": "Sc5Bi3", "space_group": "Pnma", "share_of_atoms": 0.444, "formation_energy_eV_per_atom": -0.711, "structure_is_from": "the Materials Project"}, {"formula": "ScAl", "space_group": "Pbam", "share_of_atoms": 0.444, "formation_energy_eV_per_atom": -0.479, "structure_is_from": "OQMD"}, {"formula": "ScBi", "space_group": "P6_3/mmc", "share_of_atoms": 0.111, "formation_energy_eV_per_atom": -0.85, "structure_is_from": "our own calculations"}], "energy_above_that_mixture_meV_per_atom": -2}, "structure": {"cell": {"a": 14.772, "b": 7.592, "c": 7.591}, "sites": [["Sc", "4a", 0, 0, 0], ["Sc", "16g", 0.1272, 0.1681, 0.3318], ["Al", "8f", 0, 0.1266, 0.6256], ["Bi", "8d", 0.2063, 0, 0]], "relaxed_in": "r²SCAN", "before_relaxation": {"source": "a calculated one from the Alexandria database", "space_group": "Cmce", "cell": {"a": 14.809, "b": 7.604, "c": 7.597}, "sites": [["Sc", "4a", 0, 0, 0], ["Sc", "16g", 0.1265, 0.1688, 0.3304], ["Al", "8f", 0, 0.1269, 0.6257], ["Bi", "8d", 0.2079, 0, 0]]}}, "notes_on_the_results": {"notes": ["The relaxed crystal is itself among the listed phases, one from Alexandria.", "No lower state came from starting with parallel or opposed spins. The first, coarse run had moments, which died in the relaxation."]}, "run_times": {"relaxation_and_ground_state": ["The learned potential PET-MAD, first guess at the structure, which DFT may not use (18 atoms): 16 s on 4 vCPUs (AMD EPYC).", "Our DFT code, r²SCAN single point, 3 runs (18 atoms): from 15 s (96 k-points, light settings) to 23 s (3×3×3 k-mesh, spin-polarised) on 4 vCPUs (AMD EPYC), summing to 54 s.", "Our DFT code, r²SCAN single point, 10 runs: from 12 s (18 atoms, 200 k-points) to 32 s (18 atoms, 90 k-points, spin-polarised, light settings) on 16 vCPUs (AMD EPYC), summing to 3.2 min.", "Our DFT code, r²SCAN relaxation, 2 runs (18 atoms, 90 k-points, spin-polarised, 5 steps): 35 to 40 s each on 16 vCPUs (AMD EPYC).", "Our DFT code, r²SCAN single point with band energies (18 atoms, 128 k-points, bands at 122 k-points): 27 s on 16 vCPUs (AMD EPYC).", "Our DFT code, r²SCAN single point with density of states (18 atoms, 48 k-points, 384-point k-mesh for the density of states): 15 s on 16 vCPUs (AMD EPYC).", "Our DFT code, r²SCAN+SOC single point with density of states (18 atoms, 48 k-points, 384-point k-mesh for the density of states): 37 s on 16 vCPUs (AMD EPYC).", "Together these used 97 vCPU-minutes."]}}